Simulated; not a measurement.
{"formula": "Cr2N", "space_group": "Pbcn", "property": "orbital make-up of the electronic states", "method": {"name": "r²SCAN, with Löwdin's projections of the states", "program": "our DFT code", "known_error": "In our tests on 61 crystals, our DFT code and VASP agreed within 0.05 eV on a centre and 1 point on a share nine times in ten, but another choice of orbitals often changes a share by 10 to 60% of itself, and typically moves a centre by 0.1 eV, or by 0.3 for an early metal's d and 0.7 for a metal's p."}, "notes": ["Our DFT code projects the states on free atoms' orbitals, made orthogonal by Löwdin's method, and our own script averages over energy, so counts and shares are approximate.", "A shell's centre is the mean energy of the middle 80% of its filled states, over all its element's atoms, and its marks are the means around their 10% and 90% points. Its count includes its share of the bonds, so a formally empty shell has one too.", "What a shell has below the lowest energy that is counted, as in the 2s bands of N, O and F, is left out, so its count can be short.", "Energies are from the Fermi level, and states are counted down to −12 eV. A shell may have gaps between its marks, so its centre is a mean and needn't be a level. Weight in a distant band can pull a mark far out, and the centre too.", "Densities of states are of both spins, and are converged to about 5%, except beside narrow peaks and in dips. Those at the Fermi level are averaged over about 0.1 eV, so beside a steep edge they take in its tail.", "The rest of the states lies in shells that aren't named, such as most elements' outer s, or in no orbital, as between the atoms. Most metals' empty p shells aren't projected on, so their neighbours' counts and shares take in part of that weight.", "The remaining notes are on the crystal's structure and ground state.", "r²SCAN can give a metal moments that are too large, or that the real one lacks, and can choose the wrong order.", "r²SCAN puts the magnetic metals Cr, Fe and Co too low in energy beside many of their compounds, so this crystal's energy above the hull may be too high."], "caution": "The crystal's structure or ground state is in some doubt; see the notes after the results.", "structure": {"cell": {"a": 4.529, "b": 5.608, "c": 4.928}, "sites": [["Cr", "8d", 0.2396, 0.1234, 0.0763], ["N", "4c", 0, 0.3738, 0.25]], "relaxed_in": "r²SCAN", "starting_structure": "a calculated one from the Alexandria database"}, "values": {"filled_shells": {"Cr 3d": {"electrons_per_atom": 4.8, "centre_eV": -2.59, "lower_mark_eV": -6.3, "upper_mark_eV": -0.7}, "N 2p": {"electrons_per_atom": 4.2, "centre_eV": -6.25, "lower_mark_eV": -7.6, "upper_mark_eV": -3.4}}, "states_at_the_fermi_level_per_eV_per_atom": 0.15, "mean_states_per_eV_per_atom_in_ranges_from_the_fermi_level": {"−1.5 to 0 eV": 0.67, "−0.3 to 0 eV": 0.31, "0 to 0.3 eV": 0.41, "0 to 1.5 eV": 0.67}, "shares_at_the_fermi_level_percent": {"Cr 3d": 90, "N 2p": 6, "the rest": 5}, "states_at_the_fermi_level_per_eV_per_atom_of_its_element": {"Cr 3d": 0.2, "N 2p": 0.025}}, "ground_state": {"method": "r²SCAN", "program": "our DFT code", "energy_above_hull_meV_per_atom": 127, "magnetic_order": "antiferromagnetic"}, "notes_on_the_results": {"notes": ["Within 1.5 eV of the Fermi level the density of states, per eV and atom and averaged over about 0.1 eV, is highest (1.02) at +0.35 eV. It stays above half of that from +0.18 to +1.23 eV. Within 1.5 eV of the Fermi level it is lowest (0.15) at the Fermi level.", "The remaining notes are on the crystal's structure and ground state.", "The ground state's bands, in r²SCAN, touch or overlap only slightly, and that functional can close a real gap."]}, "run_times": {"this_property": ["Our DFT code, r²SCAN single point with density of states (12 atoms, 392 k-points, 2,340-point k-mesh for the density of states, spin-polarised): 92 s on 16 vCPUs (AMD EPYC)."]}}